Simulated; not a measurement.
{"formula": "Ca2GeTe3", "space_group": "Immm", "property": "electronic permittivity and Born charges", "method": {"name": "HSE06 perturbation theory, with the ions held, on the structure from r²SCAN+rVV10", "program": "dft", "known_error": "In our tests of HSE06 on 19 crystals without moments, the electronic permittivity was typically 2% from the measured one, and at worst 35% too low."}, "notes": ["The indices and the reflectance, at normal incidence, hold well below the gap and above the vibrations, and the polarisability is by Clausius and Mossotti's relation. A single permittivity is a mean over directions, and the single index and the reflectance follow from the mean electronic permittivity. The principal indices are listed lowest first, and the birefringence is their spread.", "Tensors have x along a and y in the plane of a and b, and a Born tensor is that of the atom at its site's listed position, with a row for each direction of the field. An element's sites are numbered in the structure's order.", "The values leave out spin–orbit coupling.", "The remaining notes are on the crystal's structure and ground state.", "The gap in r²SCAN+rVV10 is typically 20 to 30% too narrow, by our tests."], "caution": "Some of these results are doubtful; see the notes after them.", "values": {"electronic_permittivity": 10.9, "refractive_index": 3.3, "principal_refractive_indices": [2.923, 3.125, 3.789], "birefringence": 0.865, "reflectance_below_the_gap": 0.286, "electronic_polarisability_Å3_per_formula_unit": 33.3, "electronic_permittivity_tensor": [[9.77, 0, 0], [0, 14.4, 0], [0, 0, 8.55]], "born_charges_e": [{"site": "Ca", "mean": 2.32, "tensor": [[2.25, 0, 0], [0, 2.01, 0], [0, 0, 2.69]]}, {"site": "Ge", "mean": 5.27, "tensor": [[5.37, 0, 0], [0, 6.97, 0], [0, 0, 3.46]]}, {"site": "Te1", "mean": -3.75, "tensor": [[-2.23, 0, 0], [0, -6.69, 0], [0, 0, -2.34]]}, {"site": "Te2", "mean": -3.08, "tensor": [[-3.82, 0, 0], [0, -2.16, 0], [0, 0, -3.25]]}]}, "structure": {"cell": {"a": 4.404, "b": 6.221, "c": 13.285}, "sites": [["Ca", "4i", 0, 0, 0.3322], ["Ge", "2a", 0, 0, 0], ["Te", "2d", 0.5, 0, 0.5], ["Te", "4j", 0.5, 0, 0.1579]], "relaxed_in": "r²SCAN+rVV10", "starting_structure": "a calculated one from the Alexandria database"}, "ground_state": {"method": "r²SCAN+rVV10", "program": "dft", "energy_above_hull_meV_per_atom": 71, "magnetic_order": "none"}, "notes_on_the_results": {"notes": ["Those differ slightly, which adds to the error of any difference between the runs, and can by itself fail a check.", "The field's first k-mesh was too coarse, so HSE06's response is from a finer one.", "Where the gap without exact exchange is narrow or closed, as it is here, HSE06's electronic permittivity can be far off.", "The structure's stability wasn't tested in HSE06. In r²SCAN+rVV10 a vibration at Γ is imaginary, at 97i cm⁻¹."]}, "run_times": {"this_property": ["HSE06 single point (6 atoms, 48 k-points): 22 s on 16 vCPUs (Intel Xeon).", "HSE06 DFPT permittivity and Born charges with their ground state (6 atoms, 48 k-points): 19 min on 16 vCPUs (Intel Xeon).", "r²SCAN DFPT permittivity and Born charges with their ground state (6 atoms, 48 k-points): 3.1 min on 4 vCPUs (Intel Xeon).", "r²SCAN DFPT permittivity and Born charges with their ground state (6 atoms, 135 k-points, 540-point k-mesh for the density and further k-points of its own for the field's response): 52 s on 16 vCPUs (Intel Xeon).", "HSE06 DFPT permittivity and Born charges with their ground state (6 atoms, 243 k-points, further k-points of its own for the field's response): 43 min on 32 vCPUs (Intel Xeon).", "Together these used 28 vCPU-hours."]}}